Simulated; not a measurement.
{"formula": "CaYAuSi3", "space_group": "Fmmm", "property": "orbital make-up of the electronic states", "method": {"name": "r²SCAN, with Löwdin's projections of the states", "program": "our DFT code", "known_error": "In our tests on 61 crystals, our DFT code and VASP agreed within 0.05 eV on a centre and 1 point on a share nine times in ten, but another choice of orbitals often changes a share by 10 to 60% of itself, and typically moves a centre by 0.1 eV, or by 0.3 for an early metal's d and 0.7 for a metal's p."}, "notes": ["Our DFT code projects the states on free atoms' orbitals, made orthogonal by Löwdin's method, and our own script averages over energy, so counts and shares are approximate.", "A shell's centre is the mean energy of the middle 80% of its filled states, over all its element's atoms, and its marks are the means around their 10% and 90% points. Its count includes its share of the bonds, so a formally empty shell has one too.", "Energies are from the Fermi level, and states are counted down to −12 eV, or −17 for Y 4d and Si 3p. A shell may have gaps between its marks, so its centre is a mean and needn't be a level. Weight in a distant band can pull a mark far out, and the centre too.", "Densities of states are of both spins, and are converged to about 5%, except beside narrow peaks and in dips. Those at the Fermi level are averaged over about 0.1 eV, so beside a steep edge they take in its tail.", "The rest of the states lies in shells that aren't named, such as most elements' outer s, or in no orbital, as between the atoms. Most metals' empty p shells aren't projected on, so their neighbours' counts and shares take in part of that weight.", "The empty d shell of Ca is projected on for the shares, and not for the counts.", "The d shells of Ca and Y are wide enough to take in part of the neighbours' states, so their weight in the filled states and at the Fermi level can be too high.", "These states are calculated without spin–orbit coupling, which would split Au 5d."], "structure": {"cell": {"a": 8.166, "b": 8.392, "c": 14.245}, "sites": [["Ca", "8f", 0.25, 0.25, 0.25], ["Y", "8h", 0, 0.2434, 0], ["Au", "8i", 0, 0, 0.3328], ["Si", "8i", 0, 0, 0.1624], ["Si", "16n", 0.247, 0, 0.081]], "relaxed_in": "r²SCAN", "starting_structure": "a calculated one from the Open Quantum Materials Database"}, "values": {"filled_shells": {"Y 4d": {"electrons_per_atom": 2.2, "centre_eV": -2.68, "lower_mark_eV": -8.3, "upper_mark_eV": -0.3}, "Au 5d": {"electrons_per_atom": 9.6, "centre_eV": -5.98, "lower_mark_eV": -7.2, "upper_mark_eV": -4.4}, "Si 3p": {"electrons_per_atom": 3.2, "centre_eV": -3.81, "lower_mark_eV": -7.9, "upper_mark_eV": -1.3}}, "states_at_the_fermi_level_per_eV_per_atom": 0.38, "mean_states_per_eV_per_atom_in_ranges_from_the_fermi_level": {"−1.5 to 0 eV": 0.3, "−0.3 to 0 eV": 0.36, "0 to 0.3 eV": 0.34, "0 to 1.5 eV": 0.34}, "shares_at_the_fermi_level_percent": {"Y 4d": 37, "Ca 3d": 21, "Si 3p": 20, "Au 5d": 3, "the rest": 18}, "states_at_the_fermi_level_per_eV_per_atom_of_its_element": {"Ca 3d": 0.49, "Y 4d": 0.85, "Au 5d": 0.066, "Si 3p": 0.15}}, "ground_state": {"method": "r²SCAN", "program": "our DFT code", "energy_above_hull_meV_per_atom": 5, "magnetic_order": "none"}, "notes_on_the_results": {"notes": ["Within 1.5 eV of the Fermi level the density of states, per eV and atom and averaged over about 0.1 eV, is highest (0.58) at the upper end of that range. Within 1.5 eV of the Fermi level it is lowest (0.16) at −0.65 eV."]}, "run_times": {"this_property": ["Our DFT code, r²SCAN single point with density of states, 2 runs (12 atoms, 7×7×7 k-mesh, 12×12×12 k-mesh for the density of states): 27 to 43 s each on 16 vCPUs (AMD EPYC).", "Of these, the runs added for the analysis of the shells (methods run: r²SCAN) used 7.2 vCPU-minutes.", "Of these, the runs added for the analysis of the Fermi level (methods run: r²SCAN) used 11 vCPU-minutes.", "A calculation may also rest on runs that weren't added for it."]}}